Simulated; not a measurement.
{"formula": "K2CuCl4·2H2O", "space_group": "P4_2/mnm", "property": "surface energy and band edges", "of": {"face": "(1 1 0)", "termination": "half a plane of K, with Cl at 0.32 Å beneath it as cut"}, "method": {"name": "r²SCAN on a slab, with HSE06 for the band edges that are marked so", "program": "dft", "known_error": "Magnets with a gap are untested, and on ten faces of other crystals ionisation energies were on average 0.8 eV too low in r²SCAN and 0.4 eV off in HSE06, and up to 1.7 and 1.1 too low."}, "notes": ["The slab was started in the crystal's magnetic order, and no other was tried at the face.", "The band edges are the crystal's own, and leave out the face's states in the gap.", "The moments are sizes, for each element's outermost atoms, however deep those lie. Each is within a sphere whose radius is about 0.4 of its atom's shortest bond, so a change in that bond at the face changes the value by that alone.", "The cut leaves half of one plane on each side, and a face that ends in a whole plane can have very different values.", "The cut breaks 19.3 K–Cl (3.30 Å) and 2.4 Cu–Cl (2.91 Å) bonds per nm², for the two new faces together.", "The slab's atoms weren't shaken in DFT, so any distortion that orders the orbitals at the face may have been missed. In our tests with a U on six faces whose ions have a choice of orbitals, shaking lowered two surface energies, by 12 and 23%.", "The slab is bare and stoichiometric. A learned potential (PET-OMat) chose its cut and starting positions, from which r²SCAN relaxed it, with its middle held. A reconstruction may have been missed.", "The remaining notes are on the crystal's structure and ground state.", "r²SCAN can choose the wrong magnetic order, or give one to a crystal that really has none."], "caution": "The crystal's structure or ground state is in some doubt; see the notes after the results.", "structure": {"cell": {"a": 7.433, "c": 7.878}, "sites": [["K", "4d", 0, 0.5, 0.25], ["Cu", "2a", 0, 0, 0], ["O", "4e", 0, 0, 0.2471], ["H", "8j", 0.0757, 0.0757, 0.3201], ["Cl", "4f", 0.2164, 0.2164, 0], ["Cl", "4g", 0.2769, 0.7231, 0]], "relaxed_in": "r²SCAN", "starting_structure": "a measured one from the Crystallography Open Database", "slab": {"atoms": 78, "thickness_A": 15.8, "surface_cell": {"a": 7.88, "b": 10.51, "gamma": 90.0}}}, "values": {"surface_energy_J_per_m2": 0.22, "ionisation_energy_eV": 5.75, "electron_affinity_eV": 4.24, "ionisation_energy_hse06_eV": 6.65, "electron_affinity_hse06_eV": 3.25, "gap_at_face_eV": 1.36, "empty_surface_states_below_conduction_bottom_eV": 0.16, "tensile_surface_stress_averaged_over_directions_N_per_m": -0.2, "outer_atoms_move_out_from_slab_middle_A": {"K": -0.53}, "moment_within_spheres_of_topmost_atoms_μB": {"Cu": 0.66}, "their_moment_within_spheres_in_the_crystal_μB": {"Cu": 0.67}}, "ground_state": {"method": "r²SCAN", "program": "dft", "energy_above_hull_meV_per_atom": 3, "magnetic_order": "ferromagnetic"}, "notes_on_the_results": {"notes": ["The remaining notes are on the crystal's structure and ground state.", "Without a U, the gap in r²SCAN of a compound with moments on an open d shell can be several times too narrow."]}, "run_times": {"this_property": ["The learned potential PET-OMat, first guess at the structure, which DFT may not use (26 atoms): 9 s on 4 vCPUs (Intel Xeon).", "The learned potential PET-OMat, screening and relaxations of candidate slabs, 4 runs: from 2.8 min (at most 96 atoms, 1 face) to 15 min (at most 200 atoms, 7 faces) on 16 vCPUs (AMD EPYC), summing to 28 min.", "r²SCAN relaxation in a fixed cell, 6 runs (spin-polarised, cell with vacuum): from 43 s (78 atoms, 9 k-points, 5 steps) to 2.3 min (78 atoms, 6 k-points, 5 steps) on 16 vCPUs, summing to 8.8 min.", "r²SCAN single point, 9 runs (spin-polarised, cell with vacuum): from 27 s (52 atoms, 4 k-points) to 99 s (78 atoms, 9 k-points) on 16 vCPUs (Intel Xeon), summing to 9.5 min.", "r²SCAN single point, 3 runs (26 atoms, spin-polarised): from 36 s (36 k-points) to 44 s (30 k-points) on 4 vCPUs (Intel Xeon), summing to 1.9 min.", "r²SCAN single point with band energies, 3 runs (78 atoms, spin-polarised, cell with vacuum): from 2.7 min (6 k-points, bands at 14 k-points) to 3.6 min (9 k-points, bands at 16 k-points) on 16 vCPUs (Intel Xeon), summing to 9.2 min.", "r²SCAN single point with band energies (26 atoms, 3×3×3 k-mesh, bands at 1 k-point, spin-polarised): 32 s on 4 vCPUs (Intel Xeon).", "HSE06 single point with band energies (26 atoms, 3×3×3 k-mesh, bands at 3 k-points, spin-polarised): 77 s on 16 vCPUs (Intel Xeon).", "HSE06 single point, 3 runs (52 atoms, 4 k-points, spin-polarised, cell with vacuum): 73 s to 5.2 min each on 16 vCPUs, summing to 11 min.", "Together these used 18 vCPU-hours.", "These runs were for 3 cuts of its faces together."]}}